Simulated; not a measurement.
{"formula": "Ag2SeF6", "space_group": "C2/m", "property": "Raman spectrum", "method": {"name": "harmonic modes at Γ, from force constants, Born charges and Raman tensors by perturbation theory in r²SCAN, with Placzek's formula for a powder's areas at 532 nm and 300 K, off resonance", "program": "The DFT code, with our own scripts for the modes, their symmetries and their areas", "known_error": "In our tests on 40 insulators, half of 110 measured Raman lines were met within 1.4%, and nine in ten within 7%; none of those crystals had an imaginary mode at Γ."}, "notes": ["Strongest means of largest area. Widths aren't calculated, and a narrow line may stand taller.", "A mode whose frequency is imaginary or zero has no Raman strength.", "Only a few kinds of bond are examined in naming a mode's motion, so it may also stretch others.", "A negative frequency is an imaginary one.", "Wavevectors q are in the reciprocal axes of the conventional cell.", "The remaining notes are on the crystal's structure and ground state.", "r²SCAN puts Cu's and Ag's filled d levels too high, so such a compound's gap is typically 1 to 2 eV too narrow, and can close."], "caution": "Some of these results are doubtful; see the notes after them.", "structure": {"cell": {"a": 6.747, "b": 7.323, "c": 5.803, "beta": 113.77}, "sites": [["Ag", "4i", 0.3525, 0, 0.6293], ["Se", "2a", 0, 0, 0], ["F", "4i", 0.2938, 0, 0.0199], ["F", "8j", 0.0867, 0.1786, 0.2724]], "relaxed_in": "r²SCAN", "starting_structure": "a calculated one from the Alexandria database"}, "values": {"lines_allowed_by_symmetry": 12, "strongest_line_cm-1": null, "strongest_line_percent_of_area": null, "strongest_line_efficiency_1e-9_per_cm_per_sr": null, "total_efficiency_1e-9_per_cm_per_sr": null, "lines": [{"frequency_cm-1": -19, "symmetry": "Bg", "area_percent_of_strongest": null, "kinetic_energy_and_motion": "F 97%; turns SeF₆ groups"}, {"frequency_cm-1": 58, "symmetry": "Ag", "area_percent_of_strongest": null, "kinetic_energy_and_motion": "Ag 78%, F 22%"}, {"frequency_cm-1": 95, "symmetry": "Bg", "area_percent_of_strongest": null, "kinetic_energy_and_motion": "F 51%, Ag 49%"}, {"frequency_cm-1": 110, "symmetry": "Ag", "area_percent_of_strongest": null, "kinetic_energy_and_motion": "Ag 94%"}, {"frequency_cm-1": 117, "symmetry": "Bg", "area_percent_of_strongest": null, "kinetic_energy_and_motion": "F 52%, Ag 48%"}, {"frequency_cm-1": 129, "symmetry": "Ag", "area_percent_of_strongest": null, "kinetic_energy_and_motion": "F 74%, Ag 26%; turns SeF₆ groups"}, {"frequency_cm-1": 210, "symmetry": "Bg", "area_percent_of_strongest": null, "kinetic_energy_and_motion": "F 100%; bends SeF₆ groups"}, {"frequency_cm-1": 227, "symmetry": "Ag", "area_percent_of_strongest": null, "kinetic_energy_and_motion": "F 99%; bends SeF₆ groups"}, {"frequency_cm-1": 245, "symmetry": "Ag", "area_percent_of_strongest": null, "kinetic_energy_and_motion": "F 99%; bends SeF₆ groups"}, {"frequency_cm-1": 380, "symmetry": "Ag", "area_percent_of_strongest": null, "kinetic_energy_and_motion": "F 100%; stretches Se–F antisymmetrically"}, {"frequency_cm-1": 384, "symmetry": "Bg", "area_percent_of_strongest": null, "kinetic_energy_and_motion": "F 100%; stretches Se–F antisymmetrically"}, {"frequency_cm-1": 518, "symmetry": "Ag", "area_percent_of_strongest": null, "kinetic_energy_and_motion": "F 100%; stretches Se–F symmetrically"}], "optical_modes_by_where_symmetry_allows_them": {"Raman": "7Ag + 5Bg", "infrared": "5Au + 7Bu"}, "mean_electronic_permittivity": 3.31}, "ground_state": {"method": "r²SCAN", "program": "dft", "energy_above_hull_meV_per_atom": 56, "magnetic_order": "none"}, "notes_on_the_results": {"notes": ["By the unsettled areas, the line of largest area above 50 cm⁻¹, at 518 cm⁻¹ and of symmetry Ag, has an efficiency of 430 × 10⁻⁹ per cm and steradian, and 25% of the area of all the lines above 50 cm⁻¹. Together, they have 1693 × 10⁻⁹ per cm and steradian.", "No strongest line or area counts as a value, since the structure is unstable as calculated.", "In the vibration at 518 cm⁻¹, with the largest move of an atom taken as 0.1 Å, the first-order changes of length include +0.09 to +0.10 Å for Se–F (1.94 to 1.95 Å long).", "For the three strongest lines by the unsettled areas, the sites with at least 15% of the kinetic energy are: F2 (61%) and F1 (39%) in the Ag line at 518 cm⁻¹; F2 (100%) in the Bg line at 384 cm⁻¹; F1 (61%) and F2 (39%) in the Ag line at 380 cm⁻¹. An element's sites are numbered in the structure's order.", "An imaginary frequency means that in r²SCAN the crystal would distort along that vibration. Moving the atoms along the vibration at 169i cm⁻¹ would lower the space group to C2.", "An imaginary mode, Au at 169i cm⁻¹, isn't Raman-active, and so isn't among the lines.", "Its harmonic spectrum, by frozen waves, has a mode of 175i cm⁻¹ at q = (1, 0, 1/2), so the crystal may distort at 0 K, and all of this is for the undistorted structure."]}, "run_times": {"this_property": ["r²SCAN DFPT Γ-point phonons, permittivity and Born charges with their ground state (9 atoms, 100 k-points, further k-points of its own for the field's response): 27 s on 16 vCPUs (Intel Xeon).", "r²SCAN DFPT Raman tensors and χ⁽²⁾ with their ground state (9 atoms, 48 k-points, 4×4×4 k-mesh for the density and further k-points of its own for the field's response): 40 s on 16 vCPUs (Intel Xeon).", "Together these used 18 vCPU-minutes."]}}